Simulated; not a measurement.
{"formula": "BaNiGe3", "space_group": "Cmcm", "property": "electric field gradients and quadrupole couplings", "method": {"name": "r²SCAN", "program": "our DFT code", "known_error": "In our tests on 74 crystals, 83 quadrupole couplings of various elements lay typically 10% from the measured ones, and within 25% four times in five, though small ones can be far off."}, "notes": ["The gradients are for atoms at rest. Vzz is the tensor's principal value of largest size. A coupling is the size of eQVzz/h, for the isotope's tabulated quadrupole moment Q (Stone, IAEA, INDC(NDS)-0833, 2021). A site's number counts its element's sites in the structure's order.", "The gradient at Ni is less sure than the known error says. In our repeats of gradients over 0.3 × 10²¹ V/m² that passed our other checks, our DFT code's and VASP's sizes differed by over a quarter at 17 of 48 sites of Ni and 12 of 44 of Ir, against 4% of all others."], "caution": "Some of these results are doubtful; see the notes after them.", "structure": {"cell": {"a": 6.402, "b": 10.009, "c": 6.392}, "sites": [["Ba", "4c", 0, 0.2347, 0.25], ["Ni", "4c", 0, 0.614, 0.25], ["Ge", "4c", 0, 0.861, 0.25], ["Ge", "8e", 0.2818, 0, 0]], "relaxed_in": "r²SCAN", "starting_structure": "a calculated one from the Alexandria database"}, "values": {"sites": {"Ba": {"Vzz_1e21_V_per_m2": 4.06, "asymmetry": 0.11, "Vzz_axis": "along b", "isotope": "137Ba", "quadrupole_coupling_size_MHz": 23.2, "highest_NQR_line_MHz": 11.6}, "Ni": {"Vzz_1e21_V_per_m2": 0.46, "asymmetry": 0.82, "isotope": "61Ni", "quadrupole_coupling_size_MHz": 1.78, "highest_NQR_line_MHz": 0.987}, "Ge1": {"Vzz_1e21_V_per_m2": -6.3, "asymmetry": 0.08, "isotope": "73Ge", "quadrupole_coupling_size_MHz": 29.9, "highest_NQR_line_MHz": 4.98}, "Ge2": {"Vzz_1e21_V_per_m2": -12.8, "asymmetry": 0.42, "isotope": "73Ge", "quadrupole_coupling_size_MHz": 60.7, "highest_NQR_line_MHz": 9.96}}}, "ground_state": {"method": "r²SCAN", "program": "our DFT code", "energy_above_hull_meV_per_atom": 43, "magnetic_order": "none"}, "notes_on_the_results": {"notes": ["At Ni, Ge1 and Ge2, a coarser mesh of k-points may change the gradient by up to a quarter, or by 0.04 × 10²¹ V/m² where it is small.", "Where the asymmetry is near 1, Vzz's sign and axis say little."]}, "run_times": {"this_property": ["Our DFT code, r²SCAN single point with electric field gradients, 2 runs (10 atoms): 14 s (1,024 k-points) and 33 s (1,944 k-points) on 16 vCPUs (AMD EPYC)."]}}